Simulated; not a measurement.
{"property": "core-level binding energies and their shifts (XPS)", "surface": "β-Si₃N₄(0001) with 6.0 NH₂ and 6.0 NH per nm²", "species": "What this step leaves on the surface.", "step": "First ligand exchange, on β-Si₃N₄(0001) with 6.0 NH₂ and 6.0 NH per nm²: GaMe₃ binds at N–H and loses Me as CH₄", "equation": "N–H* + GaMe₃ → N–GaMe₂* + CH₄", "notation": "A star marks what is bound to the surface. Me is methyl.", "molecules": ["GaMe₃, trimethylgallium (TMGa)", "CH₄, methane"], "structure_from": "r²SCAN+rVV10 in our DFT code relaxed it, after a search with a learned potential. In that functional the step's energy is -0.95 eV, where a negative one is downhill. That doesn't show that the step occurs, and the product may have lower forms.", "series": ["Core levels after a step on several surfaces: GaMe₃ binds at X–H and loses Me as CH₄, changing the surface", "Core levels after a step on β-Si₃N₄(0001) with 6.0 NH₂ and 6.0 NH per nm²: MMe₃ binds at N–H and loses Me as CH₄, changing the central atom M", "Core levels after a step on β-Si₃N₄(0001) with 6.0 NH₂ and 6.0 NH per nm²: GaL₃ binds at N–H and loses L as HL, changing the ligand L", "Core levels after a step on β-Si₃N₄(0001) with 6.0 NH₂ and 6.0 NH per nm²: GaMe₃ loses one Me after another, the first as it arrives from the gas, changing the number of ligands already lost"], "slab": "The slab was cut from the bulk crystal, with five atomic planes. Its lowest layers are held at the bulk's places, and their cut bonds are capped with H. Its top was annealed with the learned potential PET-MAD-S 1.6, and r²SCAN+rVV10 then chose among several forms. Here its cell has 45 Si, 69 N, 50 H, Ga and 2 C in all, on 1.50 nm², which makes 0.67 of the added species per nm². The crystal's own narrow channels run straight through the slab, to its held back.", "definition": "A binding energy is the energy that takes one electron out of that atom's core shell, with the other electrons relaxed and the nuclei held, as in the main line of an X-ray photoelectron spectrum (XPS). It counts from the clean face's vacuum level, with the substrate's own lines held where they are on the clean face, as spectra are aligned in practice. A measured spectrum counts from the sample's Fermi level, and so lies several eV lower, so it's the distances between the lines here, the substrate's included, that compare with one. A shift is this line less the other, so that a positive one is a higher binding energy. Its initial-state part is the change in the depth of the shell's Kohn–Sham level without a hole, and its final-state part is the rest, which is negative where the hole is better screened. Satellites, multiplets and vibrations are left out.", "method": "Plane-wave PAW DFT in VASP 6.6.1, in r²SCAN, HSE06 and PBEsol, all on that one structure, with a cutoff of 450 eV, real-space projectors, Gaussian smearing of 0.05 eV, the Γ point, and the Coulomb kernel cut off across the vacuum. The PAW files are Si_GW, N_GW, H, Ga_d and C. Each energy is the difference of two self-consistent total energies, with and without the hole (ΔSCF). The hole is spherical and has no spin, and the rest of the core is frozen. The runs have no spin. The electron leaves the slab. Our own classical correction turns the thin slab, with a hole in every cell, into a thick solid with one hole. It treats the hole as a charge in a layered dielectric (after Komsa and Pasquarello, Phys. Rev. Lett. 110, 095505, 2013), whose permittivity is the slab's own answer to a field in r²SCAN. With a hole the bands' fillings are held, with few or no empty bands, so VASP's warnings of too few bands and of their order are expected. The energy is minimised until a step gains under 3 meV, or for at most 16 steps (twice, if those still gain over 30), in PBEsol from the ground state's orbitals, and then in each other functional from the last one's. That aims at the state which grows out of the ground state, though where the hole pulls an empty level down, electrons can drift into it. Charges are Bader's, from critic2, and count the hole's own. They're only a rough guide to a shift, since a hole makes its atom's basin swell, and the border between two atoms of one element moves easily. So a species' gain of Bader electrons overstates what the hole draws from the slab, most of all where its atom is bonded to the surface. A bond here is a distance within about 0.4 Å of the sum of two covalent radii.", "scale": "The calculation gives only differences, so each functional is made to match one measured line of each element, which no shift depends on: Ga 2p3/2 at 1116.4 eV from the Fermi level in gallium (as given by the X-Ray Data Booklet), with HSE06 made to match r²SCAN on GaMe3 gas instead; C 1s at 290.84 eV in CH4 gas (as given by Wang and Chong, 2025); N 1s at 405.52 eV in NH3 gas (as given by Jana and Herbert, 2023); Si 2p3/2 at 107.1 eV in SiH4 gas (our estimate from the 107.3 eV that Ozaki et al., 2016 give for Si 2p, which we take for the doublet's centre). ", "known_errors": "Our lab check was on OH, water and small molecules on oxides, half of them on TiO₂. r²SCAN missed 14 measured shifts between two lines of one element in one sample by 0.30 eV on average, or 11% of their mean size (HSE06 by 0.31 eV and PBEsol by 0.29 eV), and by 1.1 at most, and had the right sign in 14 of the 14 of 0.2 eV or more. It missed 4 distances between lines of unlike elements by 0.34 eV on average, or 0.16% (HSE06 by 0.26 eV and PBEsol by 0.53 eV), and by 0.5 at most. That met our own marks. It had no case like this one, with such a species on this sort of substrate, so these values' errors may be larger. The scale of Ga is set in a metallic crystal, and carries over to other materials less well. On such scales r²SCAN's binding energies of gases were off from measurements by -0.1 to +0.1 eV for Sn, -1.2 to -0.3 eV for Ti, -1.1 to -0.3 eV for Cr, +0.3 to +0.4 eV for Fe and +0.2 to +0.9 eV for Co (at most 0.3%), and no other element was tested. A distance between such a line and another element's has that error too, and shifts between like compounds should be surer. On the molecules by which we chose the PAW files, r²SCAN's shifts differed on average from those of all-electron PySCF, whose whole core relaxes, by 0.04 eV for Ga (2%; 4 molecules; 0.29 eV in the final-state part alone), 0.05 eV for C (1%; 10 molecules; 0.03 eV in the final-state part alone), 0.04 eV for N (1%; 8 molecules; 0.02 eV in the final-state part alone) and 0.18 eV for Si (7%; 6 molecules; 0.11 eV in the final-state part alone). In tests on a few insulators and semiconductors, a line moved by 0.03 eV on average and 0.16 at most with the holes twice as far apart, at the same coverage (21 holes, in PBEsol); by 0.03 eV on average and 0.10 at most with a thicker slab (9 holes, in PBEsol); by 0.01 eV on average and 0.08 at most with a finer k-mesh (15 holes, in PBEsol); by 0.03 eV on average and 0.13 at most with a cutoff of 600 eV and exact projectors (9 holes, in r²SCAN). Between our thin slabs of one compound, the distance of the substrate's own lines from each other varies by up to about 0.4 eV (0.7 in SrTiO₃). No shift of a surface species from a free molecule was checked against measurements, and such a one also has the error of the face's vacuum level. The lines are for this coverage, and include the field of the species in the other cells. In three PBEsol tests outside metals, a quarter of the coverage moved a line by 0.14 to 0.37 eV, or 14 to 27% of the species' change to the vacuum level. A line also depends on its structure: bonds 0.02 Å shorter moved one molecule's Hf 4f by 0.22 eV.", "substrate": {"about": "Its own lines are of a hole on one atom near the clean slab's middle, which is only 4 Å under its outermost atoms, moved by their initial-state shifts to the mean of that element's atoms there.", "binding_energy_eV": {"Si 2p3/2": {"r²SCAN": 104.67, "HSE06": 104.68, "PBEsol": 104.55}, "N 1s": {"r²SCAN": 400.42, "HSE06": 400.44, "PBEsol": 400.55}}, "standard_deviation_of_those_atoms'_levels_in_r²SCAN_eV": {"Si": 0.05, "N": 0.1}, "electronic_permittivity_in_the_slab's_middle_in_r²SCAN": 4.1, "change_of_the_vacuum_level_from_the_clean_face's_in_r²SCAN_eV": 0.11}, "lines": [{"line": "Ga 2p3/2", "atom": "Ga1", "which_is": "Ga in C2H6Ga, bonded to 2 C, and to N of the surface", "atoms_like_it_with_itself": 1, "bond_lengths_ang": {"C": [1.95, 1.96], "surface N": [1.82]}, "height_over_the_clean_face's_outermost_heavy_atom_ang": 1.8, "binding_energy_eV": {"r²SCAN": 1121.62, "HSE06": 1121.67, "PBEsol": 1121.47}, "shifts": [{"from": "free GaMe3's Ga bonded to 3 C", "eV": {"r²SCAN": -1.54, "HSE06": -1.49, "PBEsol": -1.6}, "initial-state_part_in_r²SCAN_eV": -0.38, "final-state_part_in_r²SCAN_eV": -1.16}], "in_r²SCAN": {"bader_charge_without_and_with_the_hole_e": [1.35, 1.59], "species'_gain_of_bader_electrons_with_the_hole": 0.32, "correction_for_the_hole's_images_already_included_eV": 2.35}}, {"line": "C 1s", "atom": "C2", "which_is": "C in C2H6Ga, bonded to 3 H and Ga", "atoms_like_it_with_itself": 2, "bond_lengths_ang": {"H": [1.09, 1.09, 1.09], "Ga": [1.96]}, "height_over_the_clean_face's_outermost_heavy_atom_ang": 2.8, "binding_energy_eV": {"r²SCAN": 288.47, "HSE06": 288.51, "PBEsol": 288.52}, "shifts": [{"from": "free GaMe3's C bonded to 3 H and Ga", "eV": {"r²SCAN": -1.1, "HSE06": -1.09, "PBEsol": -1.15}, "initial-state_part_in_r²SCAN_eV": -0.19, "final-state_part_in_r²SCAN_eV": -0.91}], "in_r²SCAN": {"bader_charge_without_and_with_the_hole_e": [-0.36, -1.21], "species'_gain_of_bader_electrons_with_the_hole": 0.16, "range_of_the_like_atoms'_initial-state_shifts_from_this_one_eV": [0.0, 0.23], "correction_for_the_hole's_images_already_included_eV": 2.5}}, {"line": "N 1s", "atom": "N3", "which_is": "surface N bonded to H and Si, and to Ga of the species", "atoms_like_it_with_itself": 1, "bond_lengths_ang": {"H": [1.02], "Si": [1.72], "species Ga": [1.82]}, "hydrogen_bonds": ["accepted from N, 2.38 Å from the H", "donated to N, 1.97 Å from the H"], "height_over_the_clean_face's_outermost_heavy_atom_ang": 0.0, "binding_energy_eV": {"r²SCAN": 400.96, "HSE06": 400.96, "PBEsol": 401.09}, "shifts": [{"from": "the substrate's own line", "eV": {"r²SCAN": 0.54, "HSE06": 0.52, "PBEsol": 0.54}, "initial-state_part_in_r²SCAN_eV": 0.45, "final-state_part_in_r²SCAN_eV": 0.09}], "in_r²SCAN": {"bader_charge_without_and_with_the_hole_e": [-1.77, -1.46], "correction_for_the_hole's_images_already_included_eV": 2.18}}], "agreement_of_the_functionals": {"shifts_whose_sign_they_agree_on": 3, "shifts_whose_sign_they_disagree_on": 0, "their_mean_span": "0.06 eV, or 6% of the shifts' mean size"}, "clean_face's_top_atoms'_binding_energies_in_r²SCAN_eV": ["N bonded to 2 H and Si, 0.0 Å deep: 402.16", "N bonded to H and 2 Si, 1.5 Å deep: 400.95", "N bonded to 3 Si, 1.2 Å deep: 400.59", "N bonded to 3 Si, 2.9 Å deep: 400.64"], "structure": {"about": "In Å, with z along the outward normal. The atoms with lines are numbered, and the rest of the species and the slab's nearest atoms follow.", "cell_ang": [[13.158, 0.0, 0.0], [-6.579, 11.395, 0.0], [0.0, 0.0, 22.0]], "atoms": ["Ga1 0.00 0.00 0.00", "C2 0.13 -1.66 1.04", "N3 -0.28 -0.29 -1.78", "H -0.78 -1.81 1.63", "H 0.97 -1.64 1.73", "H 0.25 -2.51 0.37", "C 0.14 1.79 0.78", "H 0.01 2.58 0.05", "H -0.61 1.91 1.56", "H 1.12 1.92 1.26", "H -0.42 -1.28 -1.96", "Si -0.72 0.61 -3.17", "H 1.72 3.01 -0.92", "H -1.66 3.25 -0.93", "H 1.91 0.21 -2.59", "N -0.06 2.20 -3.02", "H 0.73 -2.79 -2.63", "N -2.41 0.84 -3.28", "H 1.67 -4.60 -0.93", "N -0.05 -2.70 -3.28", "N -0.31 -0.22 -4.64", "H -1.60 -4.28 -0.93", "N 2.12 3.32 -1.79", "N -2.12 3.50 -1.79", "H -2.76 1.51 -2.59", "N 2.30 0.85 -3.28", "H -3.50 -0.28 -1.65", "Si 0.42 -1.79 -4.66", "N 2.09 -4.27 -1.79", "Si -1.11 3.56 -3.19", "N -2.10 -4.10 -1.79", "H 0.68 4.88 -2.59"]}, "run_times": ["the ground state of a slab in VASP, in PBEsol and then r²SCAN and then HSE06, with its answer to a field (167 atoms): 2,032 s on 16 vCPUs (AMD EPYC).", "a core hole of a slab in VASP, in PBEsol and then r²SCAN and then HSE06, 3 runs (167 atoms): 717 to 1,305 s each on 16 vCPUs (AMD EPYC)."]}